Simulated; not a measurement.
{"formula": "KVSe2", "space_group": "R-3m", "property": "refractive index and optical absorption", "method": {"name": "r²SCAN by independent particles, moved to HSE06's gap, without excitons, local fields, phonons or spin–orbit coupling", "program": "dft", "known_error": "We have no test on magnets, and in our tests on 54 other crystals with direct gaps over 1.2 eV, it missed the refractive index measured below the gap by 3% on average."}, "notes": ["HSE06 can open a false gap in a magnetic chalcogenide, pnictide or intermetallic compound of V, Cr, Fe, Co or Ni that is really a metal, or make a real gap far too wide: in one of our tests three times the measured one.", "The onsets share the error of HSE06's gap. In our tests on 44 magnetic insulators of 3d metals, HSE06 missed the measured gap, mostly an edge of absorption, by 0.7 eV on average, and was usually too wide.", "Coordinates of k are in the reciprocal axes of the conventional cell.", "The remaining notes are on the crystal's structure and ground state.", "r²SCAN can choose the wrong magnetic order, or give one to a crystal that really has none."], "caution": "Some of these results are doubtful; see the notes after them.", "values": {"refractive_index_at_long_wavelengths": 2.58, "electronic_permittivity": 6.67, "refractive_index_at_589_nm": 2.82, "refractive_index_at_589_nm_by_polarisation": {"across c": 3.05, "along c": 2.42}, "birefringence_at_long_wavelengths": 0.359, "birefringence_at_589_nm": 0.621, "abbe_number": null, "onset_of_direct_absorption_at_1_per_μm_eV": 1.74, "onset_above_band_gap_eV": 0.16, "onset_of_direct_absorption_at_10_per_μm_eV": 1.79, "direct_absorption_at_589_nm_per_μm": 19, "efficiency_of_an_ideal_solar_cell_0.5_μm_thick_by_direct_absorption_percent": 24.6}, "structure": {"cell": {"a": 3.865, "c": 22.21}, "sites": [["K", "3a", 0, 0, 0], ["V", "3b", 0, 0, 0.5], ["Se", "6c", 0, 0, 0.2283]], "relaxed_in": "r²SCAN", "starting_structure": "a calculated one from the Alexandria database"}, "ground_state": {"method": "r²SCAN", "program": "dft", "energy_above_hull_meV_per_atom": 32, "magnetic_order": "ferromagnetic", "kind_of_order_is_decided_in_this_method": false}, "notes_on_the_results": {"notes": ["Every transition is moved up by 1.27 eV, which makes the least direct gap 1.74 eV, as in HSE06. The band gap in HSE06 is 1.58 eV, and without phonons nothing is absorbed between the two.", "The transition across r²SCAN's least direct gap, at a point near k = (0.3, 0.3, 0), is weak: its Kane energy 2|p|²/m is 0.03 eV, as a mean over polarisations (0.04 across c and 0.00 along c). No transition at that point up to 3.0 eV higher has a mean Kane energy of 1 eV. But absorption is strong just above that gap, so the transition across the least direct gap doesn't describe the edge.", "Some polarisation reaches 1 per μm at 1.74 eV, and at 1.95 eV all of them do, a spread of 0.21 eV. By axis, it is first reached at 1.74 eV across c and 1.95 eV along c.", "Up to 9 eV, the mean ε₂, smoothed by 0.1 eV, has peaks of 4.2 at 2.1 eV, 7.7 at 4.3 eV, 9.2 at 5.6 eV and 5.1 at 7.5 eV.", "Light of 589 nm lies above the direct gap, so the index there is the real part of a complex one, which we haven't tested and which can change fast with the wavelength. The mean index doesn't rise from 656 nm to 486, where it is 2.89 and 2.52, so it has no Abbe number.", "Sunlight (AM1.5G) offers 26.0 mA/cm² above the band gap of 1.58 eV, of which a film 500 nm thick on a mirror, with no reflection at its front, absorbs 20.9 by direct transitions. With only the radiative loss of a perfect absorber with that gap, a film's efficiency would be 24.6%. That is as uncertain as the absorption near the edge.", "The shift exceeds the gap that it corrects, so the strength of the absorption near the edge is uncertain. Where that absorption is strong, the index is uncertain too, even at long wavelengths. In a magnet one shift for all transitions is crude, and those within an ion's own shell, which colour many such crystals, are missing.", "The remaining notes are on the crystal's structure and ground state.", "Learned potentials relaxed some other structures of this formula and put them higher, and DFT didn't calculate them, so one may still be lower.", "The magnetic order is undecided, since the lowest states are too close to rank with confidence.", "The gap depends on the order: in r²SCAN and on the same k-points, another state, with opposed spins and no net moment, has a gap that is 0.05 eV wider.", "Calculated moments can open a gap as narrow as this crystal's in one that is really a metal, as r²SCAN's do in TaSe₂, though a real gap may also be wider."]}, "run_times": {"this_property": ["HSE06 single point with band energies (4 atoms, 81 k-points, bands at 6 k-points, spin-polarised): 30 s on 16 vCPUs (Intel Xeon).", "r²SCAN single point with independent-particle optics (4 atoms, 400 k-points, 52 bands, k·p interpolation between the k-points, spin-polarised): 35 s on 4 vCPUs (Intel Xeon).", "r²SCAN single point with independent-particle optics (4 atoms, 400 k-points, 1 k-point for the optics, 11 empty bands, spin-polarised): 2.0 min on 4 vCPUs (Intel Xeon).", "Together these used 18 vCPU-minutes."]}}